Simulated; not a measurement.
{"formula": "Na3Ag5Cl8", "space_group": "R-3m", "property": "orbital make-up of the electronic states", "method": {"name": "r²SCAN, with Löwdin's projections of the states", "program": "our DFT code", "known_error": "In our tests on 61 crystals, our DFT code and VASP agreed within 0.05 eV on a centre and 1 point on a share nine times in ten, but another choice of orbitals often changes a share by 10 to 60% of itself, and typically moves a centre by 0.1 eV, or by 0.3 for an early metal's d and 0.7 for a metal's p."}, "notes": ["Our DFT code projects the states on free atoms' orbitals, made orthogonal by Löwdin's method, and our own script averages over energy, so counts and shares are approximate.", "A shell's centre is the mean energy of the middle 80% of its filled states, over all its element's atoms, and its marks are the means around their 10% and 90% points. Its count includes its share of the bonds, so a formally empty shell has one too.", "Energies are from the valence-band top, and states are counted down to −12 eV, or −17 for Cl 3p. A shell may have gaps between its marks, so its centre is a mean and needn't be a level. Weight in a distant band can pull a mark far out, and the centre too.", "The shares of the highest filled and the lowest empty state are means over any states that are degenerate with them. Those within 0.3 eV can differ, since a flatter band nearby can outweigh that state.", "The remaining notes are on the crystal's structure and ground state.", "r²SCAN puts Cu's and Ag's filled d levels too high, so such a compound's gap is typically 1 to 2 eV too narrow, and can close."], "caution": "Some of these results are doubtful; see the notes after them.", "values": {"filled_shells": {"Ag 4d": {"electrons_per_atom": 9.9, "centre_eV": -2.05, "lower_mark_eV": -3.8, "upper_mark_eV": -0.8}, "Cl 3p": {"electrons_per_atom": 5.7, "centre_eV": -3.12, "lower_mark_eV": -4.3, "upper_mark_eV": -0.9}}, "shares_within_0.3_eV_of_the_valence_band_top_percent": {"Ag 4d": 51, "Cl 3p": 48, "the rest": 1}, "shares_within_0.3_eV_of_the_conduction_band_bottom_percent": {"Cl 3p": 4, "the rest": 96}, "shares_of_the_highest_filled_state_percent": {"Ag 4d": 50, "Cl 3p": 50}, "shares_of_the_lowest_empty_state_percent": {"Cl 3p": 1, "the rest": 99}}, "structure": {"cell": {"a": 7.906, "c": 19.162}, "sites": [["Na", "9d", 0.5, 0, 0.5], ["Ag", "3a", 0, 0, 0], ["Ag", "3b", 0, 0, 0.5], ["Ag", "9e", 0.5, 0, 0], ["Cl", "6c", 0, 0, 0.2503], ["Cl", "18h", 0.1662, 0.8338, 0.5839]], "relaxed_in": "r²SCAN", "starting_structure": "a calculated one from the Alexandria database"}, "ground_state": {"method": "r²SCAN", "program": "our DFT code", "energy_above_hull_meV_per_atom": 6, "magnetic_order": "none"}, "notes_on_the_results": {"notes": ["The rest of the states lies in shells that aren't named, such as most elements' outer s, or in no orbital, as between the atoms. At the conduction-band bottom it is so large that the named shells are a poor description. Most metals' empty p shells aren't projected on, so their neighbours' counts and shares take in part of that weight."]}, "run_times": {"this_property": ["Our DFT code, r²SCAN single point with density of states (16 atoms, 4×4×4 k-mesh, 9×9×9 k-mesh for the density of states): 17 s on 16 vCPUs (Intel Xeon)."]}}